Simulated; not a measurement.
{"material": "amorphous Ni₄₄P₂₅Pt₁₆Au₁₅", "nominal_atomic_percent": {"Au": 15.0, "Ni": 44.0, "P": 25.0, "Pt": 16.0}, "how_its_cells_were_made": "The learned potential PET-MAD-S 1.6 cooled 6 melts of about 100 atoms (starting temperature 1600 to 1800 K) at 18 to 20 K/ps, with its pressure corrected to DFT's, to 45% of their starting temperature, and then to 300 K in a few ps. VASP, in r²SCAN at one k-point, without spin, then relaxed each glass's atoms and volume at 0 K. So fast a quench leaves more disorder than a real glass has, and the composition may really crystallise or unmix.", "cells": 6, "density": {"method": "The volume that VASP's r²SCAN gave after the learned potential's quench.", "known_error": "Against 31 measured amorphous metals it was 3% high on average, and its root-mean-square error in a change was 9%.", "g_per_cm3": 11.7}, "resistivity": {"method": "Calculated by the Kubo–Greenwood formula, in r²SCAN without spin, by our plane-wave PAW DFT code, at 500 eV on a shifted 3×3×3 mesh. The formula's delta function is broadened to a half-width of 0.1 eV at 1/e of its height. The cells' conductivities are averaged over the axes and then over the cells. The structure is VASP's relaxed one, with no thermal motion, so the temperature enters only by the Fermi function. Spin–orbit coupling, localisation beyond the cell, and a real sample's impurities, voids and surfaces are left out.", "known_error": "It narrowly missed our bar on 93 measured amorphous metals with under 40% of Mn, Fe and Co. It was about 10% low on average, and the root-mean-square error of the logarithm was 26% (32% among films), against 53% for one constant. By a split made afterwards, the 71 that are based on transition metals give 21% against 28%, with 83% of clearly different pairs in the right order, where our bar is 85%. All ten that measure over 300 µΩ cm came out at 0.4 to 0.7 of that. Only one of the 93 held nitrogen, and none was a boride or phosphide of an early transition metal.", "numerical_tests": "In tests on other cells, a 4×4×4 mesh moved seven resistivities by −2 to +7%. In PBEsol, 200 atoms moved three glasses' by about 1%, and raised a better conductor's by 19%. Our own sum on VASP's matrix elements agreed within 3% in three cells, in r²SCAN and PBEsol.", "at_300_k_microohm_cm": 173.0, "its_standard_error_over_the_cells": 8.0, "by_cell_microohm_cm": {"1": 167.0, "2": 183.0, "3": 179.0, "4": 157.0, "5": 156.0, "6": 205.0}, "at_other_broadenings_microohm_cm": {"0.05 eV": 187.0, "0.2 eV": 161.0, "0.4 eV": 159.0}, "notes_on_the_results": {"cautions": ["Among the checked alloys that were calculated at 100 to 200 µΩ cm, one constant did as well as this method (22%), so a small difference from another such alloy may not be real."]}}, "thermal_conductivity": {"method": "The electrons' part is from the same Kubo–Greenwood sums, in r²SCAN without spin, by our plane-wave PAW DFT code. The vibrations' part is by the harmonic theory of Allen and Feldman, in r²SCAN without spin, by our plane-wave PAW DFT code. That relaxed the atoms of cells 1 and 2 again, and found the force constants by perturbation theory, at 500 eV and Γ with the levels smeared by 0.2 eV. They were interpolated to 4×4×4 wavevectors, and the theory's delta function was given a standard deviation of 0.53 meV. The structure is frozen at every temperature. Anharmonicity and the long free paths of sound waves are left out.", "known_error": "It failed our check on 17 totals from laboratories, with a root-mean-square error of the logarithm of 44%, against 42% for a guess from one resistivity for all. Without one paper's three Fe–Sn films, whose values are indirect, those are 27 and 39%. By a split made afterwards, the seven non-magnetic ones, all bulk glasses of Zr or Pd, give 9 and 15%, but are too few to judge by. The electrons' part has the resistivity's error. In five non-magnetic glasses the vibrations' part was 0.4 to 0.8 of what the measured total leaves after the Wiedemann–Franz law. Only room temperature was compared.", "total_at_300_k_w_per_m_k": 4.75, "electrons_part_at_300_k_w_per_m_k": 4.31, "their_lorenz_number_v2_per_k2": 2.49e-08, "vibrations_part_at_300_k_w_per_m_k": 0.43, "total_by_temperature_w_per_m_k": {"100 K": 1.76, "150 K": 2.52, "200 K": 3.26, "250 K": 4.0, "300 K": 4.75, "400 K": 6.25, "500 K": 7.77, "600 K": 9.32}}, "thermopower": {"method": "The same Kubo–Greenwood sums, in r²SCAN without spin, by our plane-wave PAW DFT code.", "known_error": "It isn't converged in the mesh or the broadening, and halving or doubling that flipped its sign in about a third of 270 alloys. In three papers' nine glasses, eight of them based on Ca or Ga, its sign was right, and its root-mean-square error was 4 µV/K, against 6 for guessing zero. It didn't follow their changes with composition.", "at_300_k_microvolt_per_k": -1.4, "its_standard_error_over_the_cells": 3.0, "at_other_broadenings_microvolt_per_k": {"0.05 eV": -5.7, "0.2 eV": 0.0}}, "density_of_states": {"method": "Our sums over the same levels, in r²SCAN without spin, by our plane-wave PAW DFT code, each broadened by exp(−x²/s²) with s = 0.15 eV, and counting both spins.", "known_error": "It wasn't checked against measurements. A measured Sommerfeld coefficient is larger than the bare one, by the electrons' coupling to vibrations and spins.", "at_the_fermi_level_per_ev_and_atom": 0.43, "bare_sommerfeld_coefficient_mj_per_k2_and_mole_of_atoms": 1.0, "by_depth_below_the_fermi_level_per_ev_and_atom": {"0.5 eV": 0.72, "1 eV": 1.51, "1.5 eV": 1.86, "2 eV": 1.64, "2.5 eV": 1.44, "3 eV": 1.36, "3.5 eV": 1.2, "4 eV": 1.09, "4.5 eV": 1.01, "5 eV": 0.94, "5.5 eV": 0.94, "6 eV": 0.82, "6.5 eV": 0.64, "7 eV": 0.47, "7.5 eV": 0.43, "8 eV": 0.37}}, "thermodynamics": {"method": "Our harmonic sums over the modes of cells 1 and 2, in r²SCAN without spin, by our plane-wave PAW DFT code, at constant volume and with no part for electrons or spins.", "known_error": "They weren't checked against measurements. They leave out anharmonicity, expansion, the glass transition and the configurational entropy.", "heat_capacity_j_per_g_k": {"100 K": 0.158, "150 K": 0.199, "200 K": 0.222, "250 K": 0.235, "300 K": 0.243, "400 K": 0.252, "500 K": 0.256, "600 K": 0.259}, "vibrational_entropy_at_300_k_j_per_k_and_mole_of_atoms": 34.2, "zero_point_energy_mev_per_atom": 34.5}, "run_times": ["r²SCAN ground state and Kubo–Greenwood sums in our DFT code, 6 runs (100 atoms): 208 to 272 s each on 16 vCPUs (AMD EPYC).", "r²SCAN relaxation, perturbation theory and Allen–Feldman sums in our DFT code, 2 runs (100 atoms): 791 to 962 s each on 16 vCPUs (AMD EPYC)."]}